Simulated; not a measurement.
{"material": "amorphous SiO₂/largely crystalline HfO₂ with an oxide layer of 75% V and 25% Tc", "family": "dipole layers between amorphous silica and largely crystalline hafnia", "design": {"dopant": "Tc", "codopant": "V", "share": 75}, "added_cations_1e14_per_cm2": {"Tc": 1.81, "V": 5.44}, "method": "Learned potentials made this structure. NEP89 quenched the two films, and PET-MAD relaxed them, and then, with every mass set to 25 u, melted the middle of the stack at 5000 K, held it at 3200 K for 4.5 ps, cooled it to 1400 K in 9 ps and then to 100 K, and relaxed it. r²SCAN at 500 eV (PAW, Γ point, dipole correction) then relaxed it for up to 12 steps, towards 0.12 eV/Å. Atoms tagged 0 stayed where the potentials put them, and those tagged 2 moved as one body. The undoped stacks' and crystalline oxides' values were calculated beforehand in the DFT code, with the same PAW files. A threshold shift is the vacuum step of a blank, which is the same stack with a layer of HfO₂, less this stack's. In trials with Tc alone, no chain of bonds joined the silica to the hafnia in 8 of 11 cells. The shift of such a cell is that of two separate faces with the oxide between them, and not of a bonded gate stack.", "check_against_measurements": "This method missed its check: for six elements, differences between mean shifts were 0.32 V off, where 0.25 was allowed and predicting no change gives 0.44. That supports a large change's direction, and not its size. The other quantities are unchecked. No measured shift was compared for Tc. No measured shift was compared for V.", "limits": "There is no silicon channel, gate metal or fixed charge, and the layer was put at the interface by hand. The potentials have no explicit long-range electrostatics. PET-MAD's energies favour large dipoles more than r²SCAN's do, so it probably exaggerates differences between layers. The slab's free faces can set its gap. The melt's height is fixed by an assumed volume for each oxide, which the added thickness mostly repeats.", "note": "This is one small glass. Its step scatters from glass to glass by 0.6 to 1.2 V, depending on the layer, so only the mean of many is a prediction. A state's shares are as the DFT code divides it among the atoms, and another division would give other shares.", "zero_of_the_shifts": "The blank only adds HfO₂ to HfO₂, which should shift nothing, yet its vacuum step lies 0.26 ± 0.05 V from that of the stack with no layer, for an unknown cause. So the zero of these shifts is unsure by about that much, and those from the blank were mostly more negative than the measured ones. This layer's mean shift is negative from the blank and positive from the stack with no layer, so the calculation doesn't show which way it moves a threshold.", "r2SCAN": {"vacuum_step_hafnia_less_silica_eV": -0.941, "slab_gap_eV": 1.721, "highest_filled_state_shares": {"Si": 0.0, "O": 0.95, "Hf": 0.01, "Tc": 0.0, "V": 0.03}, "lowest_empty_state_shares": {"Si": 0.01, "O": 0.27, "Hf": 0.0, "Tc": 0.01, "V": 0.7}, "threshold_shift_V": -0.021, "largest_force_left_eV_per_angstrom": 1.678, "dopants": {"Tc": {"effective_coordination_number": 3.94, "oxygen_bond_angstrom": 1.711, "share_of_its_oxygens_on_Si": 0.0, "share_of_its_oxygens_on_Hf": 0.25}, "V": {"effective_coordination_number": 3.91, "oxygen_bond_angstrom": 1.739, "share_of_its_oxygens_on_Si": 0.27, "share_of_its_oxygens_on_Hf": 0.5}}, "Si_O_Si_bridges": 45, "oxygens_on_one_Si": 6, "O_O_bonds": 0}, "structure_from_the_learned_potentials": {"cell_angstrom": [10.5, 10.5, 31.0], "elements": "Si O Si O O Si Si O Si O O O O Si O Si O O O O Si O Si O O Si Si Si O O O O Si O O Si O O O Si O O O Si O Si O O O O O O O Si Si O O O O O O O Si Si Si O Si O O Si O O Hf Hf Hf Hf Hf O O O Hf Hf O Hf Hf O O O O O O Hf O O O O O O Hf Hf O Hf O O O O O O Hf O O O Hf O Hf O Hf Hf O O O O O Hf O Hf O O O O O Hf Hf O Hf Hf O O O O O O O O O O O O O Tc O O O O O O O V O O V O O V V O O O O O Tc V O V", "tags": "111100101001000000000101111000010101001010100010101100110001111111110011222122222111221121121212111112121112121222121121221212121221122121112122111111111111111111111111111111", "positions_angstrom": [[7.119, 4.777, 9.328], [4.702, 2.475, 12.163], [0.96, 0.784, 11.396], [10.429, 8.065, 13.177], [0.617, 8.298, 5.977], [5.634, 7.336, 8.657], [5.363, 3.935, 11.838], [6.863, 6.361, 9.107], [8.816, 8.161, 12.867], [8.092, 10.269, 8.053], [0.619, 5.64, 6.112], [5.153, 8.095, 9.986], [3.835, 1.949, 5.486], [0.667, 4.243, 6.942], [4.625, 6.351, 7.831], [8.202, 0.136, 6.458], [4.425, 3.103, 7.728], [7.179, 9.641, 5.647], [0.771, 4.534, 8.541], [8.822, 2.155, 8.687], [4.677, 1.736, 8.566], [6.008, 4.062, 10.313], [8.435, 2.931, 7.32], [2.883, 9.324, 9.553], [6.468, 4.027, 13.029], [3.106, 6.201, 11.733], [3.829, 1.311, 11.453], [1.352, 7.004, 6.573], [7.817, 1.752, 6.336], [5.42, 7.312, 5.485], [9.778, 3.491, 6.62], [0.792, 9.669, 10.979], [3.579, 0.453, 6.129], [7.822, 1.817, 13.033], [2.006, 3.444, 6.51], [3.963, 8.913, 10.702], [9.753, 10.49, 5.978], [1.272, 7.04, 8.206], [3.418, 7.799, 11.75], [5.799, 8.831, 6.051], [4.428, 10.277, 11.472], [2.869, 7.014, 6.024], [2.339, 1.238, 12.127], [7.788, 0.97, 9.101], [6.238, 1.427, 8.89], [0.658, 9.84, 6.474], [8.461, 4.827, 10.247], [2.009, 0.063, 5.92], [0.048, 6.375, 10.363], [0.725, 9.852, 8.083], [8.024, 0.593, 10.655], [8.391, 9.704, 12.831], [3.978, 0.544, 7.707], [3.627, 3.347, 6.332], [9.196, 5.975, 11.086], [1.236, 1.163, 9.813], [5.976, 8.555, 7.644], [4.214, 4.76, 5.733], [7.401, 4.099, 7.843], [2.055, 6.13, 12.99], [8.458, 7.376, 11.478], [3.838, 1.824, 9.927], [7.256, 2.972, 14.016], [1.185, 5.891, 9.339], [8.583, 0.699, 12.176], [4.337, 5.187, 12.004], [1.429, 10.048, 9.486], [9.542, 5.271, 12.546], [4.566, 9.791, 5.568], [4.319, 6.324, 6.228], [10.132, 1.214, 12.171], [2.497, 5.756, 10.284], [6.862, 4.403, 23.983], [9.45, 2.65, 25.082], [4.199, 9.652, 25.074], [8.579, 2.65, 21.523], [9.452, 9.65, 25.079], [8.303, 0.904, 25.507], [5.453, 6.151, 23.499], [2.732, 6.152, 23.694], [1.616, 4.403, 23.986], [3.279, 6.271, 21.514], [4.375, 8.008, 21.755], [0.692, 0.794, 19.274], [9.449, 6.149, 25.081], [5.494, 4.406, 25.458], [7.038, 4.407, 21.853], [4.535, 1.015, 21.391], [0.243, 7.905, 25.448], [7.484, 6.108, 19.871], [2.056, 0.864, 21.988], [1.616, 7.903, 23.978], [2.627, 0.648, 15.049], [8.302, 4.403, 25.51], [6.607, 2.262, 15.283], [0.242, 4.398, 25.456], [4.469, 4.891, 18.408], [9.739, 7.87, 21.382], [8.645, 6.1, 21.502], [5.906, 7.797, 20.33], [9.799, 1.054, 20.998], [6.865, 7.898, 23.98], [4.938, 9.57, 19.962], [2.729, 2.655, 23.698], [1.969, 9.731, 19.98], [1.746, 2.223, 17.347], [1.863, 7.818, 21.838], [0.204, 2.645, 23.5], [3.146, 2.54, 21.545], [7.984, 6.149, 23.688], [7.329, 0.789, 21.863], [5.45, 2.661, 23.498], [6.866, 0.903, 23.98], [2.729, 9.654, 23.686], [6.044, 0.795, 19.969], [5.492, 0.904, 25.447], [3.449, 3.099, 18.382], [8.786, 9.717, 21.349], [8.303, 7.896, 25.507], [7.235, 2.615, 20.041], [7.978, 2.655, 23.693], [3.052, 7.907, 25.505], [9.965, 9.529, 19.533], [4.2, 2.654, 25.084], [7.272, 7.958, 21.857], [1.613, 0.903, 23.98], [3.277, 8.693, 17.697], [3.052, 0.901, 25.505], [2.378, 4.441, 21.894], [0.201, 9.654, 23.494], [5.493, 7.903, 25.451], [3.421, 9.783, 21.413], [0.834, 7.995, 20.017], [3.052, 4.406, 25.515], [4.201, 6.153, 25.084], [6.191, 4.451, 19.865], [5.452, 9.649, 23.491], [10.152, 3.256, 19.405], [4.463, 3.391, 20.296], [5.076, 5.949, 20.716], [0.208, 6.148, 23.501], [3.374, 6.414, 16.596], [0.243, 0.898, 25.454], [7.975, 9.65, 23.698], [1.756, 4.636, 18.217], [7.488, 9.7, 19.762], [0.85, 7.691, 17.916], [4.41, 2.892, 16.537], [2.175, 2.205, 19.788], [0.092, 4.708, 18.631], [6.627, 3.59, 17.763], [0.047, 6.026, 14.963], [8.188, 7.087, 14.0], [1.816, 8.187, 15.123], [5.396, 7.337, 18.352], [10.441, 1.224, 15.276], [8.366, 4.06, 14.667], [8.442, 10.324, 18.113], [4.848, 1.631, 18.506], [1.684, 3.214, 14.706], [3.892, 6.561, 18.108], [9.54, 4.356, 21.689], [9.579, 1.106, 18.079], [1.817, 8.75, 17.006], [5.95, 2.303, 16.999], [2.672, 6.764, 19.618], [8.676, 9.33, 16.902], [1.212, 10.258, 17.433], [10.336, 6.009, 19.806], [6.939, 0.772, 17.806], [1.501, 1.788, 15.597], [1.104, 7.134, 14.073], [9.624, 4.891, 17.275], [9.058, 5.552, 14.18]]}, "structure_after_r2SCAN": {"cell_angstrom": [10.5, 10.5, 31.0], "elements": "Si O Si O O Si Si O Si O O O O Si O Si O O O O Si O Si O O Si Si Si O O O O Si O O Si O O O Si O O O Si O Si O O O O O O O Si Si O O O O O O O Si Si Si O Si O O Si O O Hf Hf Hf Hf Hf O O O Hf Hf O Hf Hf O O O O O O Hf O O O O O O Hf Hf O Hf O O O O O O Hf O O O Hf O Hf O Hf Hf O O O O O Hf O Hf O O O O O Hf Hf O Hf Hf O O O O O O O O O O O O O Tc O O O O O O O V O O V O O V V O O O O O Tc V O V", "tags": "111100101001000000000101111000010101001010100010101100110001111111110011222122222111221121121212111112121112121222121121221212121221122121112122111111111111111111111111111111", "positions_angstrom": [[7.081, 4.771, 9.321], [4.637, 2.546, 12.136], [0.935, 0.753, 11.371], [10.385, 7.815, 13.2], [0.617, 8.298, 5.977], [5.634, 7.336, 8.657], [5.301, 3.995, 11.762], [6.863, 6.361, 9.107], [8.808, 8.083, 12.848], [8.092, 10.269, 8.053], [0.619, 5.64, 6.112], [5.163, 8.113, 9.972], [3.835, 1.949, 5.486], [0.667, 4.243, 6.942], [4.625, 6.351, 7.831], [8.202, 0.136, 6.458], [4.425, 3.103, 7.728], [7.179, 9.641, 5.647], [0.771, 4.534, 8.541], [8.822, 2.155, 8.687], [4.677, 1.736, 8.566], [5.889, 4.086, 10.215], [8.435, 2.931, 7.32], [2.908, 9.361, 9.537], [6.513, 4.092, 12.831], [3.078, 6.295, 11.777], [3.825, 1.332, 11.437], [1.352, 7.004, 6.573], [7.817, 1.752, 6.336], [5.42, 7.312, 5.485], [9.778, 3.491, 6.62], [0.788, 9.638, 10.947], [3.579, 0.453, 6.129], [7.701, 1.745, 12.972], [2.006, 3.444, 6.51], [3.992, 8.958, 10.689], [9.753, 10.49, 5.978], [1.272, 7.04, 8.206], [3.44, 7.873, 11.742], [5.799, 8.831, 6.051], [4.492, 10.325, 11.43], [2.869, 7.014, 6.024], [2.336, 1.17, 12.076], [7.788, 0.97, 9.101], [6.238, 1.427, 8.89], [0.658, 9.84, 6.474], [8.389, 4.765, 10.266], [2.009, 0.063, 5.92], [-0.052, 6.315, 10.334], [0.725, 9.852, 8.083], [8.002, 0.537, 10.635], [8.429, 9.647, 12.82], [3.978, 0.544, 7.707], [3.627, 3.347, 6.332], [9.117, 5.925, 11.11], [1.21, 1.158, 9.795], [5.976, 8.555, 7.644], [4.214, 4.76, 5.733], [7.401, 4.099, 7.843], [2.115, 6.303, 13.107], [8.402, 7.355, 11.44], [3.818, 1.834, 9.905], [7.181, 2.999, 13.856], [1.139, 5.9, 9.358], [8.542, 0.644, 12.168], [4.298, 5.252, 11.986], [1.439, 10.046, 9.479], [9.385, 5.251, 12.578], [4.566, 9.791, 5.568], [4.319, 6.324, 6.228], [10.089, 1.17, 12.112], [2.42, 5.834, 10.352], [5.697, 4.784, 23.329], [8.285, 3.031, 24.427], [3.034, 10.033, 24.42], [7.486, 3.062, 20.974], [8.287, 10.031, 24.425], [7.138, 1.284, 24.853], [4.288, 6.532, 22.844], [1.566, 6.533, 23.04], [0.451, 4.784, 23.331], [2.227, 6.626, 20.884], [3.32, 8.353, 21.114], [-0.205, 1.134, 19.156], [8.284, 6.53, 24.427], [4.328, 4.787, 24.804], [6.0, 4.851, 21.231], [3.442, 1.444, 20.74], [-0.922, 8.286, 24.793], [6.416, 6.535, 19.241], [0.851, 1.326, 21.223], [0.451, 8.284, 23.324], [1.919, 0.844, 14.806], [7.136, 4.784, 24.855], [6.196, 2.488, 15.021], [-0.923, 4.779, 24.801], [3.284, 5.309, 17.642], [8.649, 8.218, 20.829], [7.578, 6.461, 20.892], [4.873, 8.153, 19.671], [8.662, 1.442, 20.548], [5.7, 8.279, 23.325], [3.936, 9.942, 19.38], [1.564, 3.036, 23.044], [1.017, 9.994, 19.517], [0.971, 3.085, 16.333], [0.756, 8.063, 21.209], [-0.961, 3.026, 22.845], [2.075, 2.982, 20.856], [6.818, 6.53, 23.033], [6.183, 1.12, 21.249], [4.285, 3.042, 22.844], [5.701, 1.284, 23.326], [1.564, 10.034, 23.032], [5.082, 1.14, 19.365], [4.327, 1.285, 24.792], [2.5, 3.445, 17.645], [7.685, 10.04, 20.856], [7.138, 8.277, 24.853], [6.124, 3.01, 19.536], [6.813, 3.036, 23.039], [1.887, 8.288, 24.85], [8.974, 9.92, 19.082], [3.034, 3.035, 24.43], [6.151, 8.338, 21.242], [0.448, 1.284, 23.326], [2.4, 9.017, 17.235], [1.887, 1.282, 24.851], [1.286, 4.834, 21.261], [-0.964, 10.035, 22.84], [4.328, 8.284, 24.796], [2.494, 10.172, 20.867], [-0.225, 8.345, 19.423], [1.887, 4.787, 24.861], [3.036, 6.534, 24.429], [5.155, 4.841, 19.237], [4.287, 10.03, 22.837], [8.688, 3.919, 18.42], [3.383, 3.865, 19.621], [4.001, 6.337, 20.003], [-0.957, 6.529, 22.846], [2.149, 6.767, 15.802], [-0.922, 1.279, 24.799], [6.81, 10.031, 23.043], [0.434, 5.186, 17.474], [6.505, 10.005, 19.19], [-0.118, 8.445, 17.268], [3.704, 3.223, 15.848], [1.113, 2.731, 19.053], [-1.215, 5.334, 17.761], [5.696, 4.098, 17.285], [0.002, 5.873, 14.88], [8.087, 7.065, 13.966], [1.442, 8.806, 14.821], [4.3, 7.61, 17.641], [9.684, 1.322, 14.88], [8.368, 3.925, 14.558], [7.65, 10.776, 17.699], [3.898, 2.03, 17.89], [0.827, 3.098, 13.581], [2.766, 6.982, 17.392], [8.513, 4.725, 20.907], [8.814, 1.523, 17.752], [0.992, 9.527, 16.573], [5.181, 2.721, 16.5], [1.617, 7.099, 18.927], [7.87, 9.874, 16.421], [0.652, 11.062, 17.223], [9.14, 6.552, 19.042], [6.102, 1.238, 17.443], [0.718, 2.049, 14.907], [1.188, 7.22, 14.3], [8.376, 5.762, 16.36], [8.96, 5.545, 14.251]]}, "run_times": ["melt and quench of 2 cells with the learned potential PET-MAD, 64 runs (174 atoms): 2,580 to 5,944 s each on 4 vCPUs (AMD EPYC, Intel Xeon).", "r²SCAN relaxation, 127 runs (174 atoms): 127 to 1,290 s each on 16 vCPUs (AMD EPYC, Intel Xeon).", "HSE06 single point, 4 runs (174 atoms): 1,443 to 2,003 s each on 16 vCPUs (Intel Xeon)."]}